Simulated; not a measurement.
{"what": "The least recoil energy that knocks F off a surface, as in sputtering and in the ion step of plasma atomic layer etching", "surface": "fluorinated bixbyite In₂O₃(111), with 10.1 F per nm²", "kick": "It's given to the F atom, along the outward normal.", "series": "Other records change the material, its ending, the modifier, its coverage, the kicked atoms or the angle.", "method": "Born–Oppenheimer molecular dynamics in plane-wave PAW DFT, with r²SCAN in VASP, a cutoff of 400 eV and no dipole correction. It has Γ alone, Gaussian smearing of 0.08 eV, whose free energy it follows, and the PAW files F, In_d and O.", "search": "The kicked atoms are given one common velocity, and the rest start still, at 0 K. Velocity Verlet moves them on VASP's forces, with no thermostat and a time step that keeps each move under about 0.1 Å. As bonds stretch, the electrons are solved again from spin-polarised starts, and a lower state is taken. A trial near the threshold then goes back to about where that state became the lower. The energy that it still gains is added to the outward motion of the kicked atoms and their ligands. A trial ends once the leading atom has turned back, or has come clear, with whatever it carries, by 2.5 Å more than the covalent radii's sum and at least 4 Å, or by 0.8 Å less once it's over the whole slab and pulled by under 0.2 eV/Å. One that does neither in 1.6 ps or 700 steps, or that nears the slab's next image, counts as not leaving. One that is clear counts as leaving if it has energy to spare. That is its kinetic energy along the normal, less the binding that remains and the numerical drift of the total energy, of which a hot molecule, or one with atoms that weren't kicked, is charged only its rise's share. The binding comes from the slab and the fragment calculated apart, each neutral and as it stands. Kicks are tried until one that takes it off and one that doesn't lie within 6%. That assumes that a stronger kick never does less, which can fail where the atom runs into others or can take them with it. Where that seemed likely, a weaker kick was tried too.", "limits": "This is one site and one direction, and counts only the first flight. What leaves is taken to be neutral, and the electrons stay in their lowest state that was found. Their total spin is free to change, which a real flight may be too quick for, and would then cost more. There are no vibrations, which would spread the threshold, and no spin–orbit coupling, which would lower it for a heavy open-shell atom. It isn't the ion energy at which sputtering begins, since an ion passes on only part of its energy, and that has to be turned outwards.", "check_against_measurements": "Three thresholds in r²SCAN were checked against electron-beam damage. A threshold's largest part is the energy to free an atom, which was checked by 24 elements' cohesive energies, without zero-point or spin–orbit terms. In r²SCAN those are a mean of 0.36 eV (6%) off, and the differences between elements 0.51 eV (25%), of which 94% have the right sign. The three thresholds meet the marks that were set beforehand, and those differences miss theirs, of 20%. Neither check has a surface of this sort, so it's unchecked.", "slab": "In₄₈F₁₈O₆₃, over 178 Å². The slab was cut from the bulk crystal, with 3 trilayers, of which the lowest is held. Some of the top layer's O were each exchanged for two F, at places that were sought with the learned potential PET-MAD and ranked in r²SCAN+rVV10. That layer is a disordered oxyfluoride, with one F in nine below the plane of its In. Its back is bare and relaxed. The ending has many forms. This is the lowest that a search found in this cell, and an adsorbate may bring about a lower one. The slab's highest filled level lies in its lower half, about 0.3 eV inside the upper half's gap. Its lattice is r²SCAN+rVV10's, from our DFT code. Its free atoms were relaxed in r²SCAN in VASP, to a largest force of 0.03 eV/Å.", "threshold_in_r²SCAN": {"eV": 4.22, "between_eV": [4.135, 4.362], "found": "where the spare energy vanishes, by interpolation", "the_F_leaves_just_above_it_as": "F", "ratio_to_the_frozen_removal_energy": 0.98}, "the_kicked_atoms": {"about": "In r²SCAN, before the kick. Bonds are judged by distance, up to 1.25 times the covalent radii's sum, but none is counted between a compound's cations, and only one for an H on a non-metal. Bader's charges scatter by about 0.1 e between like atoms.", "kicked_mass_Da": 19.0, "depth_of_the_F_under_the_highest_atom_Å": 0.0, "bonds_to_the_rest_Å": {"F–In": [1.97]}, "Bader_charges_e": {"the_kicked_F": -0.73, "mean_of_the_atoms_that_hold_it": {"In": 2.05}}, "the_slab's_gap_on_these_k_points_eV": 1.49}, "frozen_removal_energy": {"about": "The energy to take the kicked atoms far away with every atom frozen, theirs and the slab's, as single points on the r²SCAN structure. The slab and the free atoms are each neutral, and each the lowest that a few starting spins led to. The other methods start from r²SCAN's electronic states, and only rVV10 has long-range dispersion. Nothing relaxes, so it's more than a desorption energy.", "eV": {"r²SCAN": 4.31, "r²SCAN+rVV10": 4.35, "PBEsol": 4.19, "RPBE": 3.82, "HSE06": 4.25}, "the_methods": "agree that it costs energy", "spread_eV": 0.53, "spread_%_of_r²SCAN's": 12.4, "moments_in_r²SCAN_μB": {"free F": 1, "the slab that is left": 0.19}, "note": "A level of the slab's is partly filled, by the smearing or at only some k-points, so its moment isn't an isolated vacancy's."}, "trials_in_r²SCAN": [{"kick_eV": 4.135, "outcome": "F comes clear, but would fall back", "after_fs": 72, "steps_calculated": 31, "highest_rise_Å": 2.58, "kinetic_energy_along_the_normal_eV": 0.52, "binding_that_remains_eV": 0.57, "spare_eV": -0.08, "gained_by_changes_of_spin_state_eV": 0.01, "drift_of_the_total_energy_%_of_the_kick": 0.7}, {"kick_eV": 4.362, "outcome": "F leaves", "after_fs": 63, "steps_calculated": 29, "highest_rise_Å": 2.52, "kinetic_energy_along_the_normal_eV": 0.77, "binding_that_remains_eV": 0.59, "spare_eV": 0.13, "gained_by_changes_of_spin_state_eV": 0.01, "drift_of_the_total_energy_%_of_the_kick": 1.1}, {"kick_eV": 6.334, "outcome": "F leaves", "after_fs": 45, "steps_calculated": 31, "highest_rise_Å": 2.76, "kinetic_energy_along_the_normal_eV": 2.68, "binding_that_remains_eV": 0.58, "spare_eV": 2.08, "gained_by_changes_of_spin_state_eV": 0.01, "drift_of_the_total_energy_%_of_the_kick": 0.3}], "the_slowest_flight_that_left": {"about": "In r²SCAN, after the kick of 4.362 eV. The rise, the kinetic energy and the pull are along the normal, for the centre of mass of the kicked atoms with any ligands that hung on them, less any that have broken away. Their moment is that within the PAW spheres, which hold only part of it.", "columns": ["fs", "rise_Å", "kinetic_energy_eV", "the_cell's_potential_energy_eV", "pull_back_eV_per_Å", "moment_μB"], "rows": [[8.41, 0.53, 3.29, 1.08, 2.78, 0.0], [18.72, 1.06, 1.99, 2.28, 2.01, 0.0], [31.9, 1.58, 1.23, 2.91, 1.07, 0.34], [45.11, 2.01, 0.93, 3.18, 0.48, 0.46], [62.72, 2.52, 0.77, 3.36, 0.19, 0.53]], "hardest_pull_eV_per_Å": 2.78, "at_a_rise_of_Å": 0.53, "as_F_comes_clear": {"angle_from_the_normal_deg": 16, "kinetic_energy_of_its_sideways_motion_eV": 0.07, "kinetic_energy_of_the_slab_eV": 0.21, "largest_move_of_an_atom_of_the_slab_Å": 0.27}}, "least_energy_of_a_particle_that_could_give_the_kick": {"about": "By the kinematics of one elastic head-on collision, from the r²SCAN threshold. They hold only for one direct hit from behind the atom, as by an electron that has crossed a thin foil, and aren't thresholds for a plasma's ions.", "an_ion_eV": {"He": 7.35, "Ne": 4.23, "Ar": 4.83, "Kr": 7.01, "Xe": 9.56}, "an_electron_keV": 35.3}, "tests_of_the_method": {"The frozen removal energy in r²SCAN on a shifted 2×2 mesh": {"eV": 4.52, "difference_eV": 0.21, "difference_%": 5.0}, "The frozen removal energy in r²SCAN with harder or semicore PAW files at 600 eV": {"eV": 4.3, "difference_eV": -0.01, "difference_%": -0.3}}, "structure": {"about": "In Å, with atoms counted from 0.", "cell": [[14.324, 0.0, 0.0], [-7.162, 12.405, 0.0], [0.0, 0.0, 22.9]], "symbols": ["O", "O", "O", "O", "O", "O", "O", "O", "O", "O", "O", "O", "In", "In", "In", "In", "In", "In", "In", "In", "In", "In", "In", "In", "In", "In", "In", "In", "O", "O", "O", "O", "O", "O", "O", "O", "O", "O", "O", "O", "O", "O", "O", "O", "O", "O", "O", "O", "O", "O", "O", "O", "In", "In", "In", "In", "In", "In", "In", "In", "In", "In", "In", "In", "In", "In", "In", "In", "O", "O", "O", "O", "O", "O", "O", "O", "O", "O", "O", "O", "O", "O", "O", "O", "O", "O", "O", "O", "O", "O", "F", "O", "In", "In", "In", "In", "In", "In", "In", "In", "In", "In", "In", "In", "In", "In", "In", "In", "O", "F", "O", "F", "F", "O", "O", "F", "F", "F", "F", "F", "F", "F", "F", "F", "F", "F", "F", "F", "F"], "positions": [[1.769, 9.211, 2.0], [-0.072, 6.263, 2.0], [-1.705, 9.331, 2.0], [3.417, 6.01, 2.369], [-3.668, 6.436, 2.37], [0.243, 12.359, 2.369], [1.933, 3.287, 2.508], [9.039, 9.083, 2.508], [10.505, 0.03, 2.508], [7.343, 6.12, 2.468], [8.788, 2.981, 2.468], [5.347, 3.3, 2.468], [3.259, 8.071, 2.965], [6.966, 1.944, 2.857], [-1.804, 5.543, 2.966], [5.36, 5.396, 2.857], [9.152, 5.06, 2.857], [-1.462, 11.191, 2.966], [7.268, 8.181, 3.105], [-0.003, 8.268, 2.784], [3.6, 2.203, 3.105], [10.611, 2.016, 3.104], [-3.327, 8.433, 3.094], [0.326, 2.225, 3.333], [1.802, 11.065, 3.093], [-5.4, 11.005, 3.333], [5.066, 11.575, 3.333], [1.517, 5.307, 3.093], [6.798, 10.41, 3.373], [12.776, 1.308, 3.37], [1.904, 0.682, 3.372], [5.116, 0.781, 3.595], [5.277, 7.579, 3.595], [11.084, 4.04, 3.595], [-3.326, 10.585, 3.854], [3.665, 9.989, 3.854], [-0.346, 4.232, 3.854], [-1.633, 7.364, 4.07], [0.03, 10.132, 4.069], [1.596, 7.308, 4.069], [8.797, 5.146, 4.939], [7.244, 2.191, 4.935], [5.431, 5.051, 4.949], [10.557, 1.812, 5.228], [3.438, 2.37, 5.228], [7.461, 8.168, 5.253], [1.98, 11.611, 5.377], [1.901, 4.915, 5.386], [-3.931, 8.284, 5.385], [0.313, 1.998, 5.52], [-5.605, 11.153, 5.505], [5.315, 11.672, 5.482], [10.513, 4.029, 5.78], [6.875, 10.192, 5.863], [5.363, 1.278, 5.75], [12.585, 1.341, 5.811], [2.057, 0.85, 5.897], [5.608, 7.084, 5.828], [0.006, 4.19, 6.01], [7.158, 4.071, 5.973], [3.561, 10.321, 5.997], [-3.58, 10.287, 5.994], [3.769, 4.294, 6.153], [0.253, 10.482, 6.159], [8.922, 6.934, 6.184], [1.763, 6.998, 6.133], [-2.069, 7.382, 6.135], [8.742, 1.151, 6.142], [-0.283, 6.329, 6.625], [-1.581, 9.47, 6.603], [1.818, 9.056, 6.763], [5.188, 9.047, 6.559], [-1.939, 3.398, 6.586], [-3.222, 12.323, 6.531], [3.797, 6.476, 6.779], [10.79, 5.912, 6.801], [6.849, 0.108, 6.717], [5.467, 3.086, 6.928], [7.083, 5.882, 7.02], [8.915, 3.224, 6.985], [1.84, 0.873, 8.039], [7.199, 10.462, 7.996], [12.797, 0.937, 7.927], [-3.814, 10.158, 8.181], [3.731, 10.783, 8.09], [0.167, 4.06, 8.19], [8.82, 7.528, 8.244], [9.091, 0.816, 8.22], [3.271, 4.162, 8.244], [0.171, 10.57, 8.581], [1.687, 6.513, 8.36], [-2.033, 7.453, 8.55], [-3.608, 12.235, 8.743], [-0.365, 6.175, 8.843], [5.341, 9.491, 8.806], [-1.691, 9.469, 8.788], [1.998, 9.57, 8.975], [-1.577, 2.951, 8.729], [7.146, 0.216, 8.928], [0.131, 0.026, 8.88], [10.525, 6.443, 9.011], [3.769, 6.386, 8.977], [10.925, 0.174, 9.146], [7.401, 5.918, 9.135], [1.691, 3.747, 9.624], [9.136, 2.889, 9.124], [4.916, 3.066, 8.998], [8.786, 9.367, 9.23], [5.221, 1.035, 9.116], [5.342, 5.105, 9.709], [9.253, 4.927, 9.479], [-2.168, 4.948, 9.419], [-2.176, 11.009, 10.081], [3.599, 8.403, 9.513], [11.055, 2.204, 9.68], [3.169, 2.467, 10.339], [5.798, 7.377, 8.656], [7.448, 6.695, 10.946], [0.274, 5.11, 10.553], [-5.401, 11.443, 10.053], [-4.037, 8.252, 10.323], [2.825, 5.341, 10.56], [2.417, 11.277, 10.304], [0.248, 8.192, 9.62], [7.93, 1.529, 10.409], [6.939, 9.278, 10.247], [0.119, 2.054, 9.991], [7.035, 3.515, 9.094], [5.581, 11.677, 10.033]], "held_atoms": [0, 1, 2, 3, 4, 5, 6, 7, 8, 9, 10, 11, 12, 13, 14, 15, 16, 17, 18, 19, 20, 21, 22, 23, 24, 25, 26, 27, 28, 29, 30, 31, 32, 33, 34, 35, 36, 37, 38, 39], "kicked_atoms": [117], "direction_of_the_kick": [0, 0, 1], "moves_of_over_0.2_Å_by_the_end_of_the_trial_at_4.362_eV": {"O 110": [-0.08, 0.07, 0.25], "F 116": [0.1, 0.01, 0.25], "F 117": [-0.01, -0.4, 2.52]}}, "run_times": ["r²SCAN relaxation in VASP (129 atoms): 1,942 s on 32 vCPUs (AMD EPYC).", "single point in VASP (r²SCAN), 9 runs (128 to 129 atoms): 240 to 932 s each on 32 vCPUs (AMD EPYC, Intel Xeon).", "single points of a free atom or molecule in VASP, in several spin states (r²SCAN), 2 runs (1 atoms): 45 to 84 s each on 16 vCPUs (AMD EPYC).", "a leg of a r²SCAN trajectory in VASP, 9 runs (129 atoms): 3,111 to 6,997 s each on 32 vCPUs (AMD EPYC).", "single points in VASP (r²SCAN, r²SCAN+rVV10, PBEsol, RPBE), 2 runs (128 to 129 atoms): 334 to 420 s each on 32 vCPUs (AMD EPYC).", "single points of a free atom or molecule in VASP, in several spin states (r²SCAN, r²SCAN+rVV10, PBEsol, RPBE) (1 atoms): 59 s on 16 vCPUs (AMD EPYC).", "r²SCAN single point in VASP, with Bader's charges by critic2 (129 atoms): 321 s on 32 vCPUs (Intel Xeon).", "single points in VASP (r²SCAN, HSE06), 2 runs (128 to 129 atoms): 1,467 to 1,727 s each on 32 vCPUs (AMD EPYC, Intel Xeon).", "single points of a free atom or molecule in VASP, in several spin states (r²SCAN, HSE06) (1 atoms): 47 s on 16 vCPUs (AMD EPYC)."]}